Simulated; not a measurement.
{"fragment": "Al(hfac)(CH3)2", "formula": "AlC7H7O2F6", "abbreviations": {"hfac": "hexafluoroacetylacetonate, C5HO2F6"}, "face": "Rh(100)", "about": "Part of a network of reactions for the thermal atomic layer deposition of Rh on itself. The slab was cut from the crystal at rev-vdW-DF2's lattice (a = 3.811 Å), and is 7.6 Å thick, with its lowest 60% of atoms held. In rev-vdW-DF2 its surface energy is 14% above that of the lowest face that was tried, (111). In rev-vdW-DF2's tests of this slab with Cl, CO and an adatom, a finer k-mesh than the energies' moved an energy of adsorption by up to 0.01 eV (0.6%), a wider cell (where the site was the same) by 0.007 eV (0.4%), and more held layers by 0.02 eV (1.1%), where the percentages are of those energies' mean size.", "method": "Plane-wave PAW DFT. rev-vdW-DF2 made the structures and vibrations, from starts that learned potentials proposed, and r²SCAN+rVV10, optB88-vdW and RPBE are single points on those structures. optB88-vdW is close kin to rev-vdW-DF2, so their agreement shows little, and RPBE has no dispersion, so it binds large fragments too weakly. A star marks what is adsorbed. Each fragment is alone in its cell on a clean face, where a film that grows is crowded and rough. Energies are electronic, with no zero-point energy unless they say so. The slab is Rh125, with its lowest 75 atoms held, in a cell of 1.82 nm² by 25 Å, with a dipole correction. Its k-mesh is 2×2 shifted for structures and 3×3 shifted for energies, which are extrapolated from a Gaussian smearing of 0.2 eV. Each energy had a search for lower electronic states. rev-vdW-DF2's also tested for a magnet, and the other methods have spin only where it found one. Free molecules and solids were relaxed in rev-vdW-DF2 too, in cells and meshes of their own, and each method has one cutoff for them and the slab. Atoms count as bonded within 1.22 times the sum of their covalent radii plus 0.1 Å, and hollows of different stacking aren't told apart. Wavenumbers are with the slab held still, so by the reduced mass the stretch of a bond to one of its atoms is too low, by up to about half where that atom is much the lighter.", "search": "The learned potential PET-MAD relaxed 112 starts, which were made by docking it at random sites. It then tried 96 changes to the lowest. Another learned potential relaxed 144 more starts. DFT relaxed 3 of the proposed structures.", "known_errors": ["Against 9 binding energies of H, O and small molecules on Ru, Rh and Ir, derived from measurements, the mean absolute error was 0.33 eV (29% of the mean size) in rev-vdW-DF2, 0.49 (43%) in r²SCAN+rVV10, 0.33 (29%) in optB88-vdW and 0.29 (25%) in RPBE. In rev-vdW-DF2, all of them were too strong. RPBE's error is mostly that of NH₃ and two alkanes, which it binds too weakly or not at all. In rev-vdW-DF2, 7 differences between them of over 0.2 eV (0.61 on average) were 25% off, and 100% had the right sign. So rev-vdW-DF2 missed our pass mark (0.2 eV and 25%, with differences under 50% off and 85% right in sign). Trends between faces are barely tested. No measured case had a halogen, a precursor or a large ligand, or was on Mo or a compound.", "In all 26 whole reactions that were checked against tabulated enthalpies (of metal halides, carbonyls and RuO₄), all four methods put the way from the gaseous precursor to the film too far uphill, by a mean 1.6 to 1.9 eV a molecule (47% to 57% of the mean size). Their spread doesn't show this error, and how it's shared among the steps is unknown.", "A random 75 early fragments were searched again, about three times as hard and from another seed. In rev-vdW-DF2 that found a state over 0.1 eV lower (3% of a mean formation energy) in 6 of them, by at most 0.8 eV. The larger ones among them had had about 50 to 65 starts on PET-MAD, where later ones have 112."], "first_starts_that_became_something_else_on_PET-MAD": {"Al(hfac)(CH3)* + CH3*": 61, "Al(CF3C(O)CC(CF3)O)(CH3)2* + H*": 9, "Al(CF2C(O)CHC(CF3)O)(CH3)2* + F*": 4, "Al(CF3C(O)CC(CF3)O)(CH3)* + CH3* + H*": 4, "others": 10}, "adsorption_energy_eV": {"reaction": "Al(hfac)(CH3)2(g) → Al(hfac)(CH3)2*", "rev-vdW-DF2": -2.75, "r²SCAN+rVV10": -3.62, "optB88-vdW": -2.67, "RPBE": 0.16, "range": "3.78 eV, 164% of their mean size (0.95 eV without RPBE)", "signs": "differ, but only by RPBE's"}, "formation_energy_eV": {"reaction": "Al(solid) + 7 CH4(g) + 2 H2O(g) + 6 HF(g) → Al(hfac)(CH3)2* + 15.5 H2(g)", "rev-vdW-DF2": 6.41, "r²SCAN+rVV10": 6.35, "optB88-vdW": 6.0, "RPBE": 11.21, "range": "5.21 eV, 70% of their mean size (0.41 eV without RPBE)", "signs": "agree"}, "desorption": {"about": "Whole, by detailed balance with an ideal gas, assuming that every collision sticks with no barrier, on 15 sites a nm². It may react sooner. The adsorbate's atoms vibrate harmonically on a rigid slab, with imaginary modes and those under 50 cm⁻¹ raised to that, which understates the entropy of what is loosely bound.", "°C": [200, 300, 400], "rev-vdW-DF2_zero_point_change_on_adsorbing_eV": -0.06, "free_energy_of_adsorption_at_10_Pa_eV": {"rev-vdW-DF2": [-1.12, -0.77, -0.43], "r²SCAN+rVV10": [-1.99, -1.64, -1.29], "optB88-vdW": [-1.04, -0.69, -0.34]}, "log10_rate_constant_per_s": {"rev-vdW-DF2": [-8.3, -3.2, 0.4], "r²SCAN+rVV10": [-17.5, -10.8, -6.1], "optB88-vdW": [-7.4, -2.4, 1.1], "range": [10.1, 8.4, 7.2]}, "unbound_at_this_structure_or_too_weakly_bound_for_a_rate_in": ["RPBE"]}, "in_rev-vdW-DF2": {"bonded": "Al to 4 Rh; C to 1 Rh (×4); O to 1 Rh (×2); C to 2 Rh", "bonds_to_the_slab_Å": {"Al1–Rh(s)": [2.5, 2.5, 2.61, 2.61], "C2–Rh(s)": [2.17], "C6–Rh(s)": [2.17], "O10–Rh(s)": [2.13], "C11–Rh(s)": [2.14], "C12–Rh(s)": [2.39, 2.39], "C14–Rh(s)": [2.14], "O15–Rh(s)": [2.13]}, "own_bonds_Å": {"Al1–C2": 2.28, "Al1–H3": 2.02, "Al1–C6": 2.28, "Al1–H8": 2.02, "Al1–O10": 1.93, "O10–C11": 1.39, "C11–C12": 1.45, "C12–C14": 1.45, "Al1–O15": 1.93, "C14–O15": 1.39, "C14–C16": 1.53, "C16–F17": 1.35, "C16–F18": 1.36, "C16–F19": 1.35, "C11–C20": 1.53, "C20–F21": 1.35, "C20–F22": 1.35, "C20–F23": 1.36}, "bader_charge_e": -0.09, "bader_charges_e": {"Al1": 2.32, "C2": -0.39, "C6": -0.38, "O10": -1.17, "C11": 0.48, "C12": -0.1, "C14": 0.48, "O15": -1.17, "C16": 1.74, "F17": -0.64, "F18": -0.61, "F19": -0.64, "C20": 1.74, "F21": -0.64, "F22": -0.64, "F23": -0.61}, "work_function_eV": {"clean": 5.37, "with_it": 5.12}, "d_band_centre_of_the_bonded_atoms_when_clean_eV": -1.69, "largest_move_of_a_slab_atom_Å": 0.19, "wavenumbers_cm-1": "40 59 61 66 67 74 99 105 134 137 161 188 190 215 232 238 266 278 279 288 313 328 354 375 378 385 416 422 481 491 494 512 565 579 606 634 637 667 676 678 682 734 763 790 870 960 986 1043 1058 1099 1100 1168 1178 1203 1214 1221 1232 1322 1341 1381 1407 1432 2704 2731 2959 2960 3038 3041 3089", "poses_and_their_eV_above_it_on_the_structures_mesh": [["Al to 4 Rh; C to 1 Rh (×4); O to 1 Rh (×2); C to 2 Rh", 0.0], ["O to 1 Rh (×2); C to 1 Rh (×2); C to 2 Rh", 0.12]], "structure_Å": "Al1 0.00 0.00 1.70; C2 -1.57 1.52 2.34; H3 -1.14 0.85 3.14; H4 -2.65 1.32 2.46; H5 -1.31 2.53 2.67; C6 1.58 1.51 2.34; H7 2.65 1.32 2.46; H8 1.14 0.85 3.14; H9 1.32 2.53 2.67; O10 -1.31 -1.37 2.08; C11 -1.27 -2.75 2.09; C12 0.00 -3.45 2.11; H13 0.00 -4.44 2.58; C14 1.27 -2.75 2.09; O15 1.31 -1.37 2.08; C16 2.31 -3.25 3.10; F17 3.56 -2.80 2.82; F18 2.00 -2.80 4.34; F19 2.36 -4.60 3.16; C20 -2.31 -3.25 3.10; F21 -2.36 -4.60 3.16; F22 -3.56 -2.79 2.83; F23 -2.00 -2.80 4.35; Rh(s) 1.46 -1.07 -0.03; Rh(s) 1.36 1.63 0.19; Rh(s) -1.46 -1.07 -0.03; Rh(s) -1.36 1.63 0.19; Rh(s) -1.38 -3.71 0.18; Rh(s) 1.38 -3.71 0.18"}, "run_times": ["a search for a fragment's poses with the learned potential PET-MAD (148 atoms): 2,218 s on 16 vCPUs (AMD EPYC).", "relaxations with a learned potential, and not DFT (148 atoms): 20 s on one shared H100.", "rev-vdW-DF2 relaxation of a slab, 4 runs (125 to 148 atoms): 209 to 1,176 s each on 16 vCPUs (AMD EPYC, Intel Xeon).", "a run of the DFT code that needed more memory, 2 runs (125 to 148 atoms): 284 to 912 s each on 16 vCPUs (AMD EPYC, Intel Xeon).", "rev-vdW-DF2 single point on a slab, with a search for lower electronic states, 2 runs (125 to 148 atoms): 507 to 1,073 s each on 32 vCPUs (AMD EPYC, Intel Xeon).", "r²SCAN+rVV10 single point on a slab, with a search for lower electronic states, 2 runs (125 to 148 atoms): 382 to 561 s each on 16 vCPUs (AMD EPYC, Intel Xeon).", "optB88-vdW single point on a slab, with a search for lower electronic states, 2 runs (125 to 148 atoms): 151 to 251 s each on 16 vCPUs (AMD EPYC).", "RPBE single point on a slab, with a search for lower electronic states, 2 runs (125 to 148 atoms): 154 to 285 s each on 16 vCPUs (AMD EPYC, Intel Xeon).", "rev-vdW-DF2 single point on a slab, with a search for lower electronic states (125 atoms): 210 s on 16 vCPUs (Intel Xeon).", "rev-vdW-DF2 force constants of an adsorbate by finite differences in the DFT code, 4 runs (148 atoms): 1,702 to 3,410 s each on 16 vCPUs (AMD EPYC, Intel Xeon)."]}